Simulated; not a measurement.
{"formula": "Sm3TlC", "space_group": "Pm-3m", "property": "Seebeck coefficient against doping and temperature", "of": {"carriers": "electrons"}, "method": {"name": "Boltzmann equation at a constant relaxation time, on r²SCAN's bands with spin–orbit coupling", "program": "VASP 6.6.1 and BoltzTraP2 26.3.1", "known_error": "In our tests on six undoped semimetals at 300 K, it had the wrong sign in four, and missed the measured coefficients by 9 to 177 μV/K. In later tests with our DFT code on ScAs and WSi₂, whose bands overlap by over 1 eV, it had the right signs, and missed their small coefficients by up to 7 μV/K. Our only test on a doped crystal whose bands overlap by over 0.1 eV in r²SCAN was Cu₃SbSe₄, which is really a semiconductor, and there it missed measured coefficients by up to 340 μV/K."}, "notes": ["The bands are VASP's, with its own PAW files, since our DFT code can't give spin–orbit coupling with the PAW files that we made to hold 4f in the core. So their gap without the coupling can differ from the ground state's.", "BoltzTraP2 interpolated the bands from 295 k-points that symmetry leaves distinct, and misses further points near the edges by about 2 meV.", "Each mass is that of one parabolic band with as many electrons and the same conductivity or Seebeck coefficient. Those are of the electrons alone, and count the undoped crystal's own among them.", "While one sign of carrier conducts, the coefficient depends on how the relaxation time changes with energy, and not on its length. The second set of values has scattering in proportion to the density of states, which in doped crystals missed measurements by more, nearly always falling short, and sometimes had the wrong sign. Among undoped semimetals it had the measured sign in CoSi, NbP, NbAs, TaAs and ScAs, but on r²SCAN's bands not in Fe₂VAl.", "Doping only moves the Fermi level in the static crystal's bands, which is crude at 10²¹ per cm³. Phonon drag and polarons are left out, and whether the crystal can be so doped or so heated isn't calculated.", "The remaining notes are on the crystal's structure and ground state.", "Sm is calculated as trivalent, with its 4f electrons held in the core, so their moment and levels are left out. Its PAW file is pslibrary's, regenerated with an added f projector that was set by agreement with VASP.", "The ground state's values with spin–orbit coupling are our DFT code's without it, plus the changes that VASP finds in r²SCAN, since our DFT code can't add it with our PAW files that hold 4f electrons in the core."], "caution": "Some of these results are doubtful; see the notes after them.", "values": {"net_doping_per_cm3": [1e+18, 1e+19, 1e+20, 1e+21], "seebeck_coefficient_microvolt_per_K": {"300 K": [18, 17, 4, -52], "600 K": [14, 13, 3, -67], "900 K": [9, 9, 1, -60]}, "seebeck_coefficient_with_scattering_by_density_of_states_microvolt_per_K": {"300 K": [2, 1, -10, -29], "600 K": [-12, -12, -18, -52], "900 K": [-32, -33, -36, -60]}, "conductivity_over_relaxation_time_1e18_per_ohm_m_s": {"300 K": [21, 21, 20, 36], "600 K": [30, 30, 30, 40], "900 K": [40, 40, 40, 47]}, "undoped_seebeck_coefficient_microvolt_per_K": {"300 K": 18, "600 K": 14, "900 K": 9}, "undoped_seebeck_coefficient_with_scattering_by_density_of_states_microvolt_per_K": {"300 K": 2, "600 K": -12, "900 K": -32}, "undoped_conductivity_over_relaxation_time_1e18_per_ohm_m_s": {"300 K": 21, "600 K": 30, "900 K": 40}, "undoped_carriers_of_each_sign_per_cm3": {"300 K": 1.8e+20, "600 K": 3.5e+20, "900 K": 5.8e+20}, "fermi_level_above_the_conduction_band_bottom_eV": {"300 K": [0.03, 0.03, 0.04, 0.15], "600 K": [0.04, 0.04, 0.05, 0.14], "900 K": [0.05, 0.05, 0.06, 0.14]}, "conductivity_mass_in_electron_masses": {"300 K": [0.52, 0.52, 0.55, 0.8], "600 K": [0.7, 0.7, 0.71, 0.82], "900 K": [0.8, 0.8, 0.8, 0.86]}, "seebeck_mass_in_electron_masses": {"300 K": [1.7, 1.7, 1.7, 1.9], "600 K": [1.8, 1.8, 1.8, 1.9], "900 K": [1.8, 1.8, 1.8, 1.8]}, "highest_power_factor_over_relaxation_time_1e10_W_per_m_K2_s": {"300 K": 9.7, "600 K": 18, "900 K": 17}, "doping_at_that_power_factor_per_cm3": {"300 K": 1e+21, "600 K": 1e+21, "900 K": 1e+21}, "seebeck_coefficient_at_that_power_factor_microvolt_per_K": {"300 K": -52, "600 K": -67, "900 K": -60}, "overlap_of_these_bands_eV": 0.11}, "structure": {"cell": {"a": 5.039}, "sites": [["Sm", "3c", 0, 0.5, 0.5], ["Tl", "1a", 0, 0, 0], ["C", "1b", 0.5, 0.5, 0.5]], "relaxed_in": "r²SCAN", "starting_structure": "a calculated one from the Materials Project"}, "ground_state": {"method": "r²SCAN", "program": "our DFT code", "energy_above_hull_meV_per_atom": 0, "magnetic_order_without_4f_moments": "none"}, "notes_on_the_results": {"notes": ["The undoped crystal's own electrons and holes change the coefficient by 10 μV/K or more up to 10²⁰ per cm³ at 300 K, up to 10²¹ at 600 K and up to 10²¹ at 900 K, and the second set's often at heavier doping and lower temperature too. Those values, of which some even have their sign reversed, hang on the overlap, and on giving electrons and holes the same relaxation time. r²SCAN can close a real gap. In our DFT code and without spin–orbit coupling, HSE06 gives these bands no gap.", "The bands have an overlap of 0.11 eV, against an overlap of 0.09 eV without spin–orbit coupling. A narrow gap or an overlap can change much with the method, and these results with it. The 4f electrons of Sm are held in the core. That leaves out their moments, which would scatter the carriers, and their levels, which may lie in the gap and trap them.", "Within 0.3 eV of their bottom, the conduction bands have minima at Γ (one valley), at a point near k = (0.19, 0.03, 0.03) (6 valleys) and at a point near k = (0.19, 0, 0) (6 valleys, 0.07 eV higher). Here k is in the reciprocal axes of the conventional cell. Valleys with a barrier of under 15 meV between them count as one.", "If the real crystal has a gap, even HSE06 may leave it too narrow or closed, since the structure was relaxed without one, which can move the bonds that set it.", "The undoped values hang on the overlap, and the coefficient above all on the assumption that electrons and holes have the same relaxation time. At 600 and 900 K the two sets disagree even in its sign, so the bands alone don't settle it.", "The highest power factor is sought among the dopings of 10¹⁷ to 10²¹ per cm³ that give the coefficient the carriers' own sign, and leave the Fermi level within 0.5 eV of the overlap. At 300, 600 and 900 K it is still rising at one of those limits. At 300, 600 and 900 K its coefficient is under 100 μV/K in size, so the carriers' own conduction of heat would leave a poor thermoelectric.", "The remaining notes are on the crystal's structure and ground state.", "The ground state's bands, in r²SCAN, touch or overlap only slightly, and that functional can close a real gap."]}, "run_times": {"this_property": ["VASP, r²SCAN single point, 2 runs (5 atoms): 16 s (54 k-points, light settings) and 35 s (500 k-points) on 4 vCPUs (AMD EPYC).", "VASP, r²SCAN single point with band energies (5 atoms, 500 k-points, bands at 177 k-points): 2.4 min on 4 vCPUs (AMD EPYC).", "VASP, r²SCAN+SOC single point with band energies, 4 runs (5 atoms, 500 k-points): from 3.3 min (bands at 28 k-points) to 6.9 min (bands at 128 k-points) on 16 vCPUs, summing to 20 min.", "BoltzTraP2, band interpolation and Boltzmann transport (5 atoms, 9 bands, 295 irreducible k-points): 12 s on 4 vCPUs (Intel Xeon).", "BoltzTraP2, band interpolation and search for valleys (5 atoms, 9 bands, 295 irreducible k-points): 12 s on 4 vCPUs (Intel Xeon).", "Together these used 5.7 vCPU-hours."]}}